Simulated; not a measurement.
{"formula": "LaYGe3", "space_group": "Cmcm", "property": "electric field gradients and quadrupole couplings", "method": {"name": "r²SCAN", "program": "dft", "known_error": "In our tests on 74 crystals, 83 quadrupole couplings of various elements lay typically 10% from the measured ones, and within 25% four times in five, though small ones can be far off."}, "notes": ["The gradients are for atoms at rest. Vzz is the tensor's principal value of largest size. A coupling is the size of eQVzz/h, for the isotope's tabulated quadrupole moment Q (Stone, IAEA, INDC(NDS)-0833, 2021). A site's number counts its element's sites in the structure's order."], "caution": "Some of these results are doubtful; see the notes after them.", "structure": {"cell": {"a": 4.356, "b": 26.893, "c": 4.029}, "sites": [["La", "4c", 0, 0.0729, 0.25], ["Y", "4c", 0, 0.7967, 0.25], ["Ge", "4c", 0, 0.3746, 0.25], ["Ge", "4c", 0, 0.4723, 0.25], ["Ge", "4c", 0, 0.6873, 0.25]], "relaxed_in": "r²SCAN", "starting_structure": "a calculated one from the Alexandria database"}, "values": {"sites": {"La": {"Vzz_1e21_V_per_m2": -5.72, "asymmetry": 0.71, "Vzz_axis": "along c", "isotope": "139La", "quadrupole_coupling_size_MHz": 28.5, "highest_NQR_line_MHz": 5.78}, "Y": {"Vzz_1e21_V_per_m2": 0.84, "asymmetry": 0.57}, "Ge1": {"Vzz_1e21_V_per_m2": -13.9, "asymmetry": 0.12, "isotope": "73Ge", "quadrupole_coupling_size_MHz": 66.1, "highest_NQR_line_MHz": 11.0}, "Ge2": {"Vzz_1e21_V_per_m2": -11.6, "asymmetry": 0.76, "isotope": "73Ge", "quadrupole_coupling_size_MHz": 55.1, "highest_NQR_line_MHz": 8.74}, "Ge3": {"Vzz_1e21_V_per_m2": -9.64, "asymmetry": 0.47, "isotope": "73Ge", "quadrupole_coupling_size_MHz": 45.7, "highest_NQR_line_MHz": 7.48}}}, "ground_state": {"method": "r²SCAN", "program": "dft", "energy_above_hull_meV_per_atom": 43, "magnetic_order": "none"}, "notes_on_the_results": {"notes": ["At Y, Ge1, Ge2 and Ge3, a coarser mesh of k-points may change the gradient by up to a quarter, or by 0.04 × 10²¹ V/m² where it is small."]}, "run_times": {"this_property": ["r²SCAN single point with electric field gradients, 2 runs (10 atoms): 17 s (832 k-points) and 31 s (1,600 k-points) on 16 vCPUs (AMD EPYC)."]}}